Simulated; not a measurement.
{"series": "In on Zn in cubic ZnS", "what_changes": "the dopant's concentration, and with it the shape of its ordered array", "about": "These values are gathered from the members' own records, and the series may have further members that aren't given here. A pair of members is compared in the methods that have both. The methods disagree on it if two put it in opposite orders, each by more than any stated margin, and it's otherwise too close to tell if one is within that margin. Signs are counted likewise. A percentage is null where the mean size is within the margin. Agreement between methods doesn't show that they're right.", "quantities": [{"quantity": "free electrons for each dopant, with holes negative", "methods_and_checks": ["Plane-wave PAW calculations in VASP 6.6.1 (our patched build) of ordered supercells with the undoped lattice, on r²SCAN's structures (with rVV10 in a layered host), with no spin–orbit coupling. Our own script unfolds their bands onto the host's."], "members": [{"member": "1.56% of the Zn sites (4.0×10²⁰ cm⁻³)", "note": "In r²SCAN, TASK and LAK it has a moment. In r²SCAN its carriers are neither clearly free nor clearly bound. In r²SCAN and LAK a band edge isn't well defined. In TASK other states lie between the host's edges, so the cell's own gap is narrower.", "TASK": 0.0, "LAK": 0.0}, {"member": "3.12% of the Zn sites (8.0×10²⁰ cm⁻³)", "note": "In r²SCAN, TASK and LAK it has a moment. In r²SCAN its carriers are neither clearly free nor clearly bound. In r²SCAN, TASK and LAK a band edge isn't well defined.", "TASK": 0.0, "LAK": 0.0}, {"member": "6.25% of the Zn sites (1.6×10²¹ cm⁻³)", "note": "In HSE06, r²SCAN, TASK and LAK it has a moment. In r²SCAN its carriers are neither clearly free nor clearly bound. In HSE06, r²SCAN, TASK and LAK a band edge isn't well defined.", "HSE06": 0.0, "TASK": 0.0, "LAK": 0.0}], "agreement": {"margin": 0.15, "all methods": {"on_each_member's_sign": {"agree": 0, "disagree": 0, "too_close_to_tell": 3}, "on_each_pair's_order": {"agree": 0, "disagree": 0, "too_close_to_tell": 3}}, "LAK against TASK": {"on_each_member's_sign": {"agree": 0, "disagree": 0, "too_close_to_tell": 3}, "on_each_pair's_order": {"agree": 0, "disagree": 0, "too_close_to_tell": 3}, "mean_difference": 0.0, "mean_absolute_difference_as_percent_of_the_mean_size": null, "mean_absolute_difference_in_changes_between_members_as_percent_of_their_mean_size": null}}}, {"quantity": "the gap between the cell's own filled and empty bands, at the undoped lattice, in eV", "methods_and_checks": ["Plane-wave PAW calculations in VASP 6.6.1 (our patched build) of ordered supercells with the undoped lattice, on r²SCAN's structures (with rVV10 in a layered host), with no spin–orbit coupling. Our own script unfolds their bands onto the host's. It's over the k-points that were run, and counts the dopant's own bands. It's negative where they overlap, and isn't given where the carriers are clearly free or a band is partly filled."], "members": [{"member": "1.56% of the Zn sites (4.0×10²⁰ cm⁻³)", "note": "In r²SCAN, TASK and LAK it has a moment. In r²SCAN its carriers are neither clearly free nor clearly bound. In r²SCAN and LAK a band edge isn't well defined. In TASK other states lie between the host's edges, so the cell's own gap is narrower.", "r²SCAN": -0.018, "TASK": 0.71, "LAK": 0.358}, {"member": "3.12% of the Zn sites (8.0×10²⁰ cm⁻³)", "note": "In r²SCAN, TASK and LAK it has a moment. In r²SCAN its carriers are neither clearly free nor clearly bound. In r²SCAN, TASK and LAK a band edge isn't well defined.", "r²SCAN": -0.083, "TASK": 0.644, "LAK": 0.31}, {"member": "6.25% of the Zn sites (1.6×10²¹ cm⁻³)", "note": "In HSE06, r²SCAN, TASK and LAK it has a moment. In r²SCAN its carriers are neither clearly free nor clearly bound. In HSE06, r²SCAN, TASK and LAK a band edge isn't well defined.", "HSE06": 0.235, "r²SCAN": -0.176, "TASK": 0.561, "LAK": 0.225}], "agreement": {"margin": 0.01, "all methods": {"on_each_member's_sign": {"agree": 0, "disagree": 3}, "on_each_pair's_order": {"agree": 3, "disagree": 0}}, "TASK against r²SCAN": {"on_each_member's_sign": {"agree": 0, "disagree": 3}, "on_each_pair's_order": {"agree": 3, "disagree": 0}, "mean_difference": 0.731, "mean_absolute_difference_as_percent_of_the_mean_size": 791.3, "mean_absolute_difference_in_changes_between_members_as_percent_of_their_mean_size": 6.3}, "LAK against r²SCAN": {"on_each_member's_sign": {"agree": 0, "disagree": 3}, "on_each_pair's_order": {"agree": 3, "disagree": 0}, "mean_difference": 0.39, "mean_absolute_difference_as_percent_of_the_mean_size": 422.4, "mean_absolute_difference_in_changes_between_members_as_percent_of_their_mean_size": 15.8}}}, {"quantity": "the lattice's mean linear strain over the dopants' density, in Å³", "methods_and_checks": ["r²SCAN in VASP 6.6.1 (our patched build): the stress of an ordered supercell, relaxed at the undoped lattice, over the host's stiffness. Against measured lattices, for 17 dopants in Si, Ge, diamond, GaAs, GaSb and two oxides, the median error in the strain over the dopants' density was 0.25 Å³, or 9%, with every sign right, which passed our check. In those oxides, Nb's in SrTiO₃ was 1% too large, and Sn's in In₂O₃ 37% too small. It has no layered host."], "members": [{"member": "1.56% of the Zn sites (4.0×10²⁰ cm⁻³)", "note": "In r²SCAN, TASK and LAK it has a moment. In r²SCAN its carriers are neither clearly free nor clearly bound. In r²SCAN and LAK a band edge isn't well defined. In TASK other states lie between the host's edges, so the cell's own gap is narrower.", "r²SCAN": 6.08}, {"member": "3.12% of the Zn sites (8.0×10²⁰ cm⁻³)", "note": "In r²SCAN, TASK and LAK it has a moment. In r²SCAN its carriers are neither clearly free nor clearly bound. In r²SCAN, TASK and LAK a band edge isn't well defined.", "r²SCAN": 6.19}, {"member": "6.25% of the Zn sites (1.6×10²¹ cm⁻³)", "note": "In HSE06, r²SCAN, TASK and LAK it has a moment. In r²SCAN its carriers are neither clearly free nor clearly bound. In HSE06, r²SCAN, TASK and LAK a band edge isn't well defined.", "r²SCAN": 6.11}]}]}